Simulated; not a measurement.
{"title": "A matched pair for the selective deposition of Ru: Ru(tmm)(CO)₃, with MeSO₃H as the inhibitor, on Ru(0001) and on SiOCH", "precursor": "Ru(tmm)(CO)₃ [tricarbonyl(trimethylenemethane)ruthenium]", "inhibitor": "MeSO₃H [methanesulfonic acid]", "co-reactant": "H₂ [hydrogen]", "series": ["Selective deposition: Ru(tmm)(CO)₃ [tricarbonyl(trimethylenemethane)ruthenium], after each inhibitor, on two surfaces. The first is bare Ru(0001), and the second is methylated amorphous SiO₂ (a model of SiOCH), with 2.8 Si–CH₃ and 1.4 OH per nm²"], "method": "Plane-wave PAW DFT, on periodic slabs. Learned potentials quenched any glass and proposed the poses and paths, and r²SCAN+rVV10 refined the lowest, so it gives the structures, bond lengths and charges. The other functionals' energies are single points on those structures, with hybrids only where the slab has a gap. A lower pose or path may exist, and only a few sorts of first reaction were searched. On a layer those were up to three sorts at what is left of the surface, and one attack on the inhibitor.", "known_errors": "Such calculations failed our test of whether they predict a measured selectivity. A kinetic rule, which we fixed beforehand, turned their energies into a call of growth on one surface, on the other, or with no selectivity. It was right for 22 of 50 published cases (44%), where always saying “no selectivity” is right for 25. Of the 25 selective cases it got 6 and had 3 backwards, and it called 9 of the other 25 selective. Where all the functionals agreed it was right for 19 of 38. On 24 further cases it got 11, as does that same guess. This tests the slabs, the energies and that rule together, and says nothing of any one energy's accuracy. The simpler comparisons of rates that are given here weren't tested themselves, and neither they nor the methods' agreement should be read as a forecast of whether or where a film grows. Each surface is one small, ideal patch, which is taken to stay as it is. A rate is that of the most reactive site that was found, however scarce, so a face with few such sites can seem as reactive as one with many. Steps, grain boundaries, dirt, later reactions, the precursor's decomposition in the gas and the growth of nuclei are left out, so a ratio of first steps' rates isn't a film's selectivity. This method's transition states missed our check against measurements: r²SCAN+rVV10 put 18 of 19, mostly of small molecules on silicon and metals, lower against the gas than experiments do, and was off by 0.38 eV on average (76% of their mean size, or 3.7 decades in a rate at 250 °C), and rev-vdW-DF2 by 0.30 eV (59%). A second check judged r²SCAN+rVV10's mean errors by pass marks that we fixed beforehand. Its measurements are mostly of small molecules, and its desorptions mostly of weakly bound ones, near 200 K. The 55 free-energy barriers to desorption from metals were 22% off, mostly too high, which passes, but is no better than guessing one value for all (rev-vdW-DF2 was 30% off, mostly too low, and misses). Without Au and Ag r²SCAN+rVV10's error is 32%, which would miss. The 31 on bare oxides and graphite were 18% off, which passes (rev-vdW-DF2 was 29% off, and misses). The 20 prefactors of desorption were 1.5 decades off, mostly too high, which only just passes, but is no better than guessing one value for all. The 16 free-energy barriers to a first reaction on metals were 26% off, mostly too low, which misses (rev-vdW-DF2 was 26% off, mostly too low, and misses). The 14 free-energy barriers to a layer's decomposition on metals were 51% off, mostly too high, which misses, and is no better than guessing one value for all (rev-vdW-DF2 was 50% off, and misses). The worst was four times too high, in a perfect layer that left its fragments no free site, and 3 more layers gave no value. The 10 chances that a precursor reacts at a collision were 4.2 decades off, too high in 8, which misses, and is no better than guessing one value for all (rev-vdW-DF2 was 4.0 decades off, too high in 8, and misses). About half of those references are our estimates from the dose that saturates a face, whereas the calculation is for its best site. The 12 chances that H₂ or CH₄ reacts at a collision with a metal were 1.6 decades off, too high in 12, which passes (rev-vdW-DF2 was 1.0 decades off, too high in 10, and passes). The 43 full layers' densities were 27% off, which misses. On metals the outcome was right for 42 of 43 molecules that react on heating, and 18 of 27 that leave whole, which misses. Another 5 of its slowest cases hadn't ended. No rate was checked for a precursor of Mo, Ru or Hf, on a native oxide, or for any precursor on a layer. The SiOCH slab may not be in its lowest form. ", "definitions": "Energies are electronic ones, in eV, with no zero-point term. A binding energy, a top and a reaction energy count from the surface and the molecule apart, and are negative where they lie lower. A reaction's top is its highest saddle, or what stands in for one, and its products may lie higher still. Its barrier is that top above the whole molecule's bound state, as it's given. No barrier was searched between that state and the gas or a path's start, so the desorption barrier is taken as the binding's size. A reaction's values are those of the site where its path was followed, and its product may lie lower at another. A table of the fastest reaction's rates takes each method's own fastest at each temperature. But on a layer each reaction's way in from the gas was followed too, and gives the top where it's the harder step. A layer's loss counts from the intact layer, with any co-reactant apart. It's that of one of the better-held molecules, so a weaker one may go sooner, and the last ones later. A method that has no value for it is given r²SCAN+rVV10's in the fates. Those and the uptakes are a freshly dosed layer's, before any co-reactant. A star marks what is bound to the surface, and ·H a molecule or ligand that has taken up a hydrogen.", "rates": {"about": "Rates are by transition-state theory, from each named method's energies on r²SCAN+rVV10's structures, with a value for each temperature. The spread is the range of the methods' logarithms. rev-vdW-DF2 and optB88-vdW are close kin, so their agreement shows little. Gases are ideal, with their translation, rigid rotation, symmetry number and spin. Calculated vibrations are r²SCAN+rVV10's harmonic ones, of the whole molecule and of the surface's light atoms that it engages. A small imaginary one counts as real, and any under 50 cm⁻¹ is raised to that. Estimated vibrations come from a rule of ours, which turns a gas's rigid motions into soft vibrations and is fitted to calculated ones, so their prefactors are only typical ones. On 919 calculated states, most of them outside that fit, it misses the free energy's thermal part by 12% on average (about 13-fold in a rate at 280 °C), and by far more with bulky ligands, so it's shifted to match a like calculated state where there is one. For a bulky precursor that is bonded or reacting on an insulator's layer, that shift instead comes from fits of ours to how tightly its structure is held, made on about 4,000 calculated states. With each face left out in turn, they miss those states' thermal part by 5% on average (about threefold in a rate at 250 °C). They're less sure in the most crowded states, and at a top that is no saddle. On a conductor's layer the same fits are used, and are less sure, since they were made on insulators. They're corrected there by half of their mean miss on the clean face, for that precursor or else for others. Every site is taken to cover 0.2 nm², to match the calculated one, to ignore its neighbours and to trap each molecule that strikes it while it's empty. Desorption follows from that by detailed balance. “At once” marks a constant over kT/h, about 10¹³ s⁻¹, where this theory fails and no spread is given. A reaction's rate is how fast an unreacted site is converted for good, if that were its only reaction. A product can fall back until its by-product leaves, or until a further step uses it up, which is assumed to take a second. Only the time that a site spends unreacted is counted, so a rate can exceed that step's. A layer's group that leaves as a molecule counts as lost only once it's in the gas. An H atom that splits off an arriving molecule on a metal is assumed not to return. The rate includes the wait for a molecule, so it can't exceed the collisions, and methods that all reach that limit may still differ on the barrier. Tunnelling, other conformers and a weakly bound molecule's free gliding are left out, so the spread isn't the whole error. These are single steps on an ideal face, and not rates of growth.", "celsius": [150, 250, 350], "pressures_Pa": {"precursor": 10, "inhibitor": 100, "co-reactant": 100}}, "surfaces": {"Ru(0001)": {"is": "bare Ru(0001)", "work_function_eV": {"r²SCAN+rVV10": 5.15}}, "SiOCH": {"is": "methylated amorphous SiO₂ (a model of SiOCH), with 2.8 Si–CH₃ and 1.4 OH per nm²", "note": "This is one patch of 1.5 nm² of one glass, whose sites differ from each other and from other patches'. It has strained small rings, and hollows about 5 Å deep. Its methyls are all on top, where a real low-k film also has them inside, and often pores.", "slab's_band_edges_from_the_vacuum_eV": {"r²SCAN+rVV10": {"highest_filled": -7.73, "lowest_empty": -1.43}, "HSE06-D3(BJ)": {"highest_filled": -8.57, "lowest_empty": -1.24}}}}, "precursor_on_the_clean_surfaces": {"Ru(0001)": {"cell": "1.01 nm², 64 atoms before the gas, 3×3 k-points and 540 eV", "doubts": ["Some of these results are doubtful; see the notes after them."], "whole_molecule": {"held_by": "10 bonds between its C and the face's Ru, 3 bonds between its Ru and the face's Ru and 1 bond between its O and the face's Ru", "shortest_distances_Å": {"its C to the face's Ru": 2.0, "its Ru to the face's Ru": 2.66, "its O to the face's Ru": 2.19}, "its_most_stretched_bond": "Ru–C, by 61%", "bader_charge_of_the_bound_molecule_e": -1.39, "binding_energy_eV": {"r²SCAN+rVV10": -4.17, "rev-vdW-DF2": -3.54, "optB88-vdW": -3.2, "spread": "0.97 eV (23%)"}, "vibrations": "calculated", "desorption": {"log10_prefactor_per_second_at_250_C": 18.9, "log10_rate_constant_per_second": {"r²SCAN+rVV10": [-32.3, -22.5, -15.8], "rev-vdW-DF2": [-24.7, -16.3, -10.7], "optB88-vdW": [-20.7, -13.1, -8.0], "spread": [11.6, 9.4, 7.8]}}}, "fastest_reaction_by_r²SCAN+rVV10_at_250_C": {"equation": "Ru(tmm)(CO)₃ → C₇H₅O₃Ru* + H*, by C–H scission", "doubts": ["Its top is the highest structure on the lowest way through all that DFT's search calculated, and may be no true saddle.", "Some of these results are doubtful; see the notes after them."], "sort": "scission of one of its C–H bonds", "lengths_at_its_top_Å": {"C–H, parting": 1.57}, "bader_charge_of_the_gas's_atoms_at_its_end_e": -1.74, "barrier_eV": {"r²SCAN+rVV10": 0.26, "rev-vdW-DF2": 0.26, "optB88-vdW": 0.31, "spread": "0.05 eV (19%)"}, "top_eV": {"r²SCAN+rVV10": -3.91, "rev-vdW-DF2": -3.27, "optB88-vdW": -2.89, "spread": "1.02 eV (26%)"}, "reaction_energy_eV": {"r²SCAN+rVV10": -4.55, "rev-vdW-DF2": -3.88, "optB88-vdW": -3.49, "spread": "1.06 eV (23%)"}, "vibrations": "calculated", "log10_prefactor_per_second_at_250_C": 13.1, "notes_on_the_results": {"doubts": ["An approximate top stands in for its transition state, so its rate is rough."]}}, "log10_rate_of_the_fastest_reaction_per_site_per_second": {"r²SCAN+rVV10": [4.2, 4.2, 4.1], "rev-vdW-DF2": [4.2, 4.2, 4.1], "optB88-vdW": [4.2, 4.2, 4.1], "spread": [0.0, 0.0, 0.0]}, "other_reactions": [{"equation": "Ru(tmm)(CO)₃ → Ru(tmm)(CO)₂* + CO*", "doubts": ["Some of these results are doubtful; see the notes after them."], "r²SCAN+rVV10": {"reaction_energy_eV": -4.26}, "notes_on_the_results": {"doubts": ["At 250 °C its product mostly falls back.", "Its top has no imaginary vibration among the atoms that were moved, so it's very flat, or needs more of the face to move.", "Its reaction energy is that of a lower form of the product, to which no way was calculated."]}}], "notes_on_the_results": {"doubts": ["The bound molecule has a bond far longer than in the gas (Ru–C, by 61%), so it's only loosely called whole. Its binding, and the barriers that count from it, are those of a molecule that has already opened or partly come apart."]}}, "SiOCH": {"cell": "1.45 nm², 109 atoms before the gas, 1×1 k-points and 540 eV", "whole_molecule": {"held_by": "1 hydrogen bond between its O and the face's H", "shortest_distances_Å": {"its O to the face's H": 2.1}, "bader_charge_of_the_bound_molecule_e": 0.0, "binding_energy_eV": {"r²SCAN+rVV10": -0.62, "rev-vdW-DF2": -0.55, "optB88-vdW": -0.78, "HSE06-D3(BJ)": -0.7, "ωB97M-V": -0.64, "spread": "0.23 eV (37%)"}, "vibrations": "calculated", "desorption": {"log10_prefactor_per_second_at_250_C": 17.4, "log10_rate_constant_per_second": {"r²SCAN+rVV10": [11.4, 12.6, "at once"], "rev-vdW-DF2": ["at once", "at once"], "optB88-vdW": [9.5, 11.0, 12.0], "HSE06-D3(BJ)": [11.8, 12.7], "ωB97M-V": [11.2, 12.4, "at once"]}}}, "fastest_reaction_by_r²SCAN+rVV10_at_250_C": {"equation": "O–H* + Ru(tmm)(CO)₃ → O–Ru(CO)₃(tmm·H)*", "doubts": ["Some of these results are doubtful; see the notes after them."], "sort": "addition of the face's O–H to its tmm ligand and its Ru", "lengths_at_its_top_Å": {"O–H, parting": 0.99, "H–C, forming": 1.87, "Ru–O, forming": 2.7}, "bader_charge_of_the_gas's_atoms_at_its_end_e": 0.73, "barrier_eV": {"r²SCAN+rVV10": 1.07, "rev-vdW-DF2": 1.01, "optB88-vdW": 1.0, "HSE06-D3(BJ)": 1.14, "ωB97M-V": 1.27, "spread": "0.27 eV (25%)"}, "top_eV": {"r²SCAN+rVV10": 0.46, "rev-vdW-DF2": 0.47, "optB88-vdW": 0.22, "HSE06-D3(BJ)": 0.44, "ωB97M-V": 0.63, "spread": "0.41 eV (89%)"}, "reaction_energy_eV": {"r²SCAN+rVV10": -0.94, "rev-vdW-DF2": -0.77, "optB88-vdW": -1.09, "HSE06-D3(BJ)": -0.95, "ωB97M-V": -1.05, "spread": "0.32 eV (34%)"}, "vibrations": "calculated", "log10_prefactor_per_second_at_250_C": 13.0, "notes_on_the_results": {"doubts": ["By r²SCAN+rVV10 at 250 °C its product mostly falls back, so its rate rests on the assumed further step, and would be higher if that is quicker.", "Its saddle is very loose, or another motion's.", "Its reaction energy is that of a lower form of the product, to which no way was calculated."]}}, "log10_rate_of_the_fastest_reaction_per_site_per_second": {"r²SCAN+rVV10": [-6.7, -6.1, -7.2], "rev-vdW-DF2": [-6.9, -7.6, -8.6], "optB88-vdW": [-4.0, -4.6, -6.1], "HSE06-D3(BJ)": [-6.5, -6.0, -7.2], "ωB97M-V": [-8.8, -7.3, -6.6], "spread": [4.8, 3.0, 2.5]}, "other_reactions": [{"equation": "Ru(tmm)(CO)₃ → Ru(tmm)(CO)₂* + CO", "r²SCAN+rVV10": {"reaction_energy_with_the_by_product_in_the_gas_eV": 1.17}}]}}, "inhibitor_on_the_clean_surfaces": {"Ru(0001)": {"cell": "1.01 nm², 64 atoms before the gas, 3×3 k-points and 540 eV", "doubts": ["Some of these results are doubtful; see the notes after them."], "whole_molecule": {"held_by": "2 bonds between its O and the face's Ru", "shortest_distances_Å": {"its O to the face's Ru": 2.29}, "its_most_stretched_bond": "O–H, by 6%", "bader_charge_of_the_bound_molecule_e": -0.06, "binding_energy_eV": {"r²SCAN+rVV10": -1.14, "rev-vdW-DF2": -0.86, "optB88-vdW": -0.89, "spread": "0.28 eV (25%)"}, "vibrations": "calculated", "desorption": {"log10_prefactor_per_second_at_250_C": 17.2, "log10_rate_constant_per_second": {"r²SCAN+rVV10": [4.0, 6.5, 8.2], "rev-vdW-DF2": [7.4, 9.3], "optB88-vdW": [6.9, 8.9, 10.2]}}}, "fastest_reaction_by_r²SCAN+rVV10_at_250_C": {"equation": "MeSO₃H → O₃SMe* + H*, by O–H scission", "sort": "scission of its O–H bond", "lengths_at_its_top_Å": {"O–H, parting": 1.18}, "bader_charge_of_the_gas's_atoms_at_its_end_e": -0.93, "barrier_eV": {"r²SCAN+rVV10": 0.07, "rev-vdW-DF2": 0.08, "optB88-vdW": 0.1, "spread": "0.03 eV"}, "top_eV": {"r²SCAN+rVV10": -1.08, "rev-vdW-DF2": -0.78, "optB88-vdW": -0.79, "spread": "0.30 eV (28%)"}, "vibrations": "calculated"}, "log10_rate_of_the_fastest_reaction_per_site_per_second": {"r²SCAN+rVV10": [5.4, 5.4, 5.3], "rev-vdW-DF2": [5.4, 5.4, 5.3], "optB88-vdW": [5.4, 5.4, 5.3], "spread": [0.0, 0.0, 0.0]}, "other_reactions": [{"equation": "MeSO₃H → CH₃O₃S* + H*, by C–H scission", "doubts": ["Some of these results are doubtful; see the notes after them."], "notes_on_the_results": {"doubts": ["Its reaction energy is that of a lower form of the product, to which no way was calculated."]}}, {"equation": "MeSO₃H → CH₃SO₂* + HO*", "no_result": "DFT followed it, but its top, its product or its rate was unsound, so its values are left out. As calculated it wasn't clearly faster than those that are given, though it might be."}], "notes_on_the_results": {"doubts": ["The search for poses also met a reacted state (MeSO₃H → CH₃SO₂* + HO*) at about -3.3 eV in r²SCAN+rVV10, below the bound molecule and every product on the surface that is given. No path to it is given, so the molecule may be held more firmly than these values and rates suggest."]}}, "SiOCH": {"cell": "1.45 nm², 109 atoms before the gas, 1×1 k-points and 540 eV", "whole_molecule": {"held_by": "1 hydrogen bond between its O and the face's H and 1 hydrogen bond between its H and the face's O", "shortest_distances_Å": {"its O to the face's H": 1.79, "its H to the face's O": 1.86}, "bader_charge_of_the_bound_molecule_e": -0.01, "binding_energy_eV": {"r²SCAN+rVV10": -0.98, "rev-vdW-DF2": -0.91, "optB88-vdW": -1.1, "HSE06-D3(BJ)": -1.06, "ωB97M-V": -1.0, "spread": "0.19 eV (19%)"}, "vibrations": "calculated", "desorption": {"log10_prefactor_per_second_at_250_C": 17.7, "log10_rate_constant_per_second": {"r²SCAN+rVV10": [7.2, 9.3, 10.6], "rev-vdW-DF2": [8.0, 9.9, 11.1], "optB88-vdW": [5.8, 8.1, 9.6], "HSE06-D3(BJ)": [6.3, 8.5, 9.9], "ωB97M-V": [7.0, 9.0, 10.4], "spread": [2.2, 1.8, 1.5]}}}, "fastest_reaction_by_r²SCAN+rVV10_at_250_C": {"equation": "OH* + MeSO₃H → O₃SMe* + H₂O", "doubts": ["Some of these results are doubtful; see the notes after them."], "sort": "condensation of its O–H with the face's O–H group", "lengths_at_its_top_Å": {"O–H, parting": 1.83, "Si–O, parting": 2.32, "H–O, forming": 0.97, "Si–O, forming": 1.69}, "barrier_eV": {"r²SCAN+rVV10": 0.91, "rev-vdW-DF2": 0.96, "optB88-vdW": 0.99, "HSE06-D3(BJ)": 1.03, "ωB97M-V": 0.91, "spread": "0.12 eV (13%)"}, "top_eV": {"r²SCAN+rVV10": -0.06, "rev-vdW-DF2": 0.05, "optB88-vdW": -0.11, "HSE06-D3(BJ)": -0.03, "ωB97M-V": -0.09, "spread": "0.16 eV"}, "reaction_energy_with_the_by_product_in_the_gas_eV": {"r²SCAN+rVV10": -0.25, "rev-vdW-DF2": -0.19, "optB88-vdW": -0.31, "HSE06-D3(BJ)": -0.32, "ωB97M-V": -0.31, "spread": "0.13 eV (52%)"}, "desorption_barrier_of_the_by_product_eV": {"r²SCAN+rVV10": 0.39, "rev-vdW-DF2": 0.38, "optB88-vdW": 0.45, "HSE06-D3(BJ)": 0.4, "ωB97M-V": 0.37, "spread": "0.08 eV (21%)"}, "vibrations": "calculated", "notes_on_the_results": {"doubts": ["Another proposed path, which might be lower, came to nothing in DFT.", "A stretch of its way has no located saddle, and a higher one may lie there.", "One of its bonds parts where no saddle was located, so its saddle is that of another stage."]}}, "log10_rate_of_the_fastest_reaction_per_site_per_second": {"r²SCAN+rVV10": [-0.6, -0.6, -0.5], "rev-vdW-DF2": [-2.0, -1.7, -1.4], "optB88-vdW": [-0.2, -0.1, -0.1], "HSE06-D3(BJ)": [-1.1, -0.9, -0.8], "ωB97M-V": [-0.3, -0.3, -0.3], "spread": [1.8, 1.6, 1.3]}, "other_reactions": [{"equation": "MeSO₃H → O₃SMe* + H*, by O–H scission, opening one of the face's Si–O bonds", "notes_on_the_results": {"doubts": ["At 250 °C its product mostly falls back."]}}]}}, "inhibitor_layers": {"Ru(0001)": {"form": "a layer of CH₃SO₃ from MeSO₃H, held by O–Ru bonds (MeSO₃H → CH₃SO₃* + ½ H₂)", "molecules_in_the_cell": 9, "molecules_per_nm2": 5.7, "height_Å": 4.8, "bonds_to_the_face": {"O–Ru": {"for_each_molecule": 2.8, "mean_Å": 2.18}}, "share_of_the_face_hidden_from_above": 0.99, "widest_opening_from_above_Å": 0.2, "widest_opening_with_one_missing_Å": 2.5, "energy_of_adding_the_first_eV": {"r²SCAN+rVV10": -2.24, "rev-vdW-DF2": -1.87, "optB88-vdW": -1.96, "spread": "0.37 eV (17%)"}, "loss_by_heat": {"doubts": ["An acid's layer on a metal may also decompose by C–H scission, which wasn't searched, and so may go far sooner than this.", "Some of these results are doubtful; see the notes after them."], "top_eV": {"r²SCAN+rVV10": 1.57, "rev-vdW-DF2": 1.31, "optB88-vdW": 1.26, "spread": "0.31 eV (20%)"}, "vibrations": "calculated and estimated", "log10_rate_of_crossing_its_top_per_molecule_per_second": {"r²SCAN+rVV10": [-2.6, 0.7, 3.0], "rev-vdW-DF2": [0.5, 3.2, 5.1], "optB88-vdW": [1.0, 3.7, 5.5], "spread": [3.6, 3.0, 2.5]}, "notes_on_the_results": {"doubts": ["By r²SCAN+rVV10 at 250 °C its product mostly falls back, so its rate of crossing is an upper limit on its decomposing by this path.", "In CH₃O₃S* → CH₃* + O₃S* nothing was followed to the gas. Its products lie where the path ended, which may be far above their lowest places. So the molecule may decompose nearly as fast as it crosses that top."]}}, "loss_by_H₂": {"equation": "CH₃O₃S* + H₂ → MeSO₃H + H*", "doubts": ["Some of these results are doubtful; see the notes after them."], "top_eV": {"r²SCAN+rVV10": 0.8, "rev-vdW-DF2": 0.82, "optB88-vdW": 0.88, "spread": "0.08 eV (10%)"}, "note": "In r²SCAN+rVV10 its top is crossed far faster than this, and the rate is set by the escape of what leaves.", "reaction_energy_with_the_by_product_adsorbed_eV": {"r²SCAN+rVV10": 0.7, "rev-vdW-DF2": 0.72, "optB88-vdW": 0.77, "spread": "0.07 eV (10%)"}, "reaction_energy_with_the_by_product_in_the_gas_eV": {"r²SCAN+rVV10": 2.1, "rev-vdW-DF2": 1.68, "optB88-vdW": 1.88, "spread": "0.42 eV (20%)"}, "vibrations": "calculated", "log10_rate_per_molecule_per_second": {"r²SCAN+rVV10": [-15.5, -10.6, -7.3], "rev-vdW-DF2": [-10.4, -6.5, -3.9], "optB88-vdW": [-12.8, -8.4, -5.5], "spread": [5.1, 4.1, 3.4]}, "notes_on_the_results": {"doubts": ["A stretch of its way has no located saddle, and a higher one may lie there.", "The layer is crowded, in that its weakest molecule gains 1.0 eV less than a lone one in r²SCAN+rVV10. Any one molecule's loss can relieve that, so a fast loss may only thin the layer."]}}}, "SiOCH": {"form": "a layer of CH₃SO₃ from MeSO₃H, held by O–Si bonds, in place of some of the face's OH (MeSO₃H + OH* → CH₃SO₃* + H₂O)", "doubts": ["Some of these results are doubtful; see the notes after them."], "molecules_in_the_cell": 1, "molecules_per_nm2": 0.7, "height_Å": 2.0, "bonds_to_the_face": {"O–Si": {"for_each_molecule": 1.0, "mean_Å": 1.66}}, "share_of_the_face_hidden_from_above": 0.16, "widest_opening_from_above_Å": 11.2, "face's_protons_left_in_the_cell": {"O–H": 1}, "energy_of_adding_the_first_eV": {"r²SCAN+rVV10": -0.25, "rev-vdW-DF2": -0.2, "optB88-vdW": -0.32, "HSE06-D3(BJ)": -0.31, "ωB97M-V": -0.31, "spread": "0.12 eV (48%)"}, "loss_by_H₂": {"equation": "CH₃O₃S* + H₂ → MeSO₃H + H*", "top_eV": {"r²SCAN+rVV10": 1.7, "rev-vdW-DF2": 1.6, "optB88-vdW": 1.67, "HSE06-D3(BJ)": 1.6, "ωB97M-V": 1.75, "spread": "0.15 eV (9%)"}, "reaction_energy_with_the_by_product_in_the_gas_eV": {"r²SCAN+rVV10": 1.34, "rev-vdW-DF2": 1.17, "optB88-vdW": 1.35, "HSE06-D3(BJ)": 1.26, "ωB97M-V": 1.33, "spread": "0.18 eV (13%)"}, "vibrations": "calculated", "log10_rate_per_molecule_per_second": {"r²SCAN+rVV10": [-18.7, -14.6, -11.8], "rev-vdW-DF2": [-17.6, -13.7, -11.0], "optB88-vdW": [-18.4, -14.3, -11.5], "HSE06-D3(BJ)": [-17.5, -13.6, -11.0], "ωB97M-V": [-19.4, -15.1, -12.2], "spread": [1.9, 1.5]}}, "notes_on_the_results": {"doubts": ["The layer that we call full hides 16% of the face, not counting the face's own groups, and has an opening 11.2 Å wide. Molecules in another form might fill that."]}}}, "precursor_on_a_full_layer": {"Ru(0001)": {"note": "These take the layer as given, though r²SCAN+rVV10 doesn't show it to stay at 250 or 350 °C.", "cell": "1.57 nm², with 172 atoms in the slab and its layer, 2×2 k-points and a cutoff of 540 eV", "whole_molecule": {"held_by": "no bond or hydrogen bond, going by distances", "shortest_distances_Å": {"its C to an inhibitor's H": 2.66}, "height_of_its_Ru_above_the_undisturbed_layer's_highest_heavy_atom_Å": 3.3, "bader_charge_of_the_bound_molecule_e": 0.0, "binding_energy_eV": {"r²SCAN+rVV10": -0.41, "rev-vdW-DF2": -0.32, "optB88-vdW": -0.52, "spread": "0.20 eV (49%)"}, "vibrations": "estimated", "desorption": {"log10_rate_constant_per_second": {"r²SCAN+rVV10": ["at once", "at once", "at once"], "rev-vdW-DF2": ["at once", "at once", "at once"], "optB88-vdW": [12.7, "at once", "at once"]}}}, "fastest_reaction_by_r²SCAN+rVV10_at_250_C": {"equation": "[CH₃O₃S]* + Ru(tmm)(CO)₃ → [CH₃O₃S]Ru(tmm)(CO)₂* + CO, where the inhibitor's group is in square brackets", "doubts": ["Some of these results are doubtful; see the notes after them."], "sort": "an attack at a lone pair of the inhibitor's O", "lengths_at_its_top_Å": {"Ru–C, parting": 2.61, "Ru–O, forming": 2.76}, "barrier_eV": {"rev-vdW-DF2": 1.6, "optB88-vdW": 1.52}, "reaction_energy_with_the_by_product_in_the_gas_eV": {"r²SCAN+rVV10": 0.48, "rev-vdW-DF2": 0.27, "optB88-vdW": 0.15, "spread": "0.33 eV (69%)"}, "desorption_barrier_of_the_by_product_eV": {"r²SCAN+rVV10": 0.11, "rev-vdW-DF2": 0.1, "optB88-vdW": 0.15, "spread": "0.05 eV (45%)"}, "vibrations": "estimated", "log10_prefactor_per_second_at_250_C": 12.7, "notes_on_the_results": {"doubts": ["Its saddle wasn't followed down to the reactants and the products.", "Its product has a RuC₇H₉SO₅ with no bond to the face or the layer. Whether that would stay wasn't calculated."]}}, "log10_rate_of_the_fastest_reaction_per_site_per_second": {"rev-vdW-DF2": [-15.9, -13.0, -11.1], "optB88-vdW": [-12.6, -10.4, -8.9]}, "other_reactions": [{"equation": "Ru(tmm)(CO)₃ → C₇H₅O₃Ru* + H*, by C–H scission", "doubts": ["Its way in between the inhibitors wasn't followed all the way from the gas, and may have a higher point.", "Some of these results are doubtful; see the notes after them."], "notes_on_the_results": {"doubts": ["The search moved inhibitors by up to 6.9 Å across the face, and the energies include that. No barrier to those moves was calculated, so the layer may block more than this shows.", "Other bonds changed too, or an inhibitor was pushed up, and the energies include that."]}}]}, "SiOCH": {"cell": "1.45 nm², with 115 atoms in the slab and its layer, 1×1 k-points and a cutoff of 540 eV", "whole_molecule": {"held_by": "no bond or hydrogen bond, going by distances", "shortest_distances_Å": {"its H to the face's Si": 2.92}, "height_of_its_Ru_above_the_undisturbed_layer's_highest_heavy_atom_Å": 0.9, "bader_charge_of_the_bound_molecule_e": 0.0, "binding_energy_eV": {"r²SCAN+rVV10": -0.48, "rev-vdW-DF2": -0.41, "optB88-vdW": -0.65, "HSE06-D3(BJ)": -0.57, "ωB97M-V": -0.52, "spread": "0.24 eV (50%)"}, "vibrations": "estimated", "desorption": {"log10_rate_constant_per_second": {"r²SCAN+rVV10": ["at once", "at once", "at once"], "rev-vdW-DF2": ["at once", "at once", "at once"], "optB88-vdW": [11.2, 12.4, "at once"], "HSE06-D3(BJ)": [12.1, "at once", "at once"], "ωB97M-V": [12.6, "at once", "at once"]}}}, "fastest_reaction_by_r²SCAN+rVV10_at_250_C": {"equation": "Ru(tmm)(CO)₃ → Ru(tmm)(CO)₂* + CO", "sort": "loss of its CO to the gas", "lengths_at_its_top_Å": {"Ru–C, parting": 2.88, "Ru–O, forming": 2.83}, "barrier_eV": {"r²SCAN+rVV10": 1.82, "rev-vdW-DF2": 1.84, "optB88-vdW": 1.73, "HSE06-D3(BJ)": 1.83, "ωB97M-V": 1.58, "spread": "0.26 eV (14%)"}, "reaction_energy_with_the_by_product_in_the_gas_eV": {"r²SCAN+rVV10": 1.38, "rev-vdW-DF2": 1.45, "optB88-vdW": 1.18, "HSE06-D3(BJ)": 1.27, "ωB97M-V": 0.97, "spread": "0.48 eV (35%)"}, "desorption_barrier_of_the_by_product_eV": {"r²SCAN+rVV10": 0.22, "rev-vdW-DF2": 0.19, "optB88-vdW": 0.31, "HSE06-D3(BJ)": 0.26, "ωB97M-V": 0.24, "spread": "0.12 eV (55%)"}, "vibrations": "estimated", "log10_prefactor_per_second_at_250_C": 13.4}, "log10_rate_of_the_fastest_reaction_per_site_per_second": {"r²SCAN+rVV10": [-17.0, -13.8, -11.6], "rev-vdW-DF2": [-18.0, -14.6], "optB88-vdW": [-13.9, -11.3, -9.5], "HSE06-D3(BJ)": [-16.0, -13.0, -10.9], "ωB97M-V": [-13.5, -11.0, -9.3]}, "other_reactions": [{"equation": "O–H* + Ru(tmm)(CO)₃ → O–Ru(CO)₃(tmm·H)*", "notes_on_the_results": {"doubts": ["At 250 °C its product mostly falls back."]}}, {"equation": "[CH₃O₃S]* + Ru(tmm)(CO)₃ → [CH₃O₃S]Ru(tmm)(CO)₂* + CO, where the inhibitor's group is in square brackets", "doubts": ["Some of these results are doubtful; see the notes after them."], "r²SCAN+rVV10": {"reaction_energy_with_the_by_product_in_the_gas_eV": 1.24}, "notes_on_the_results": {"doubts": ["Its saddle wasn't followed down to the reactants and the products."]}}]}}, "precursor_on_a_layer_with_one_molecule_missing": {"Ru(0001)": {"note": "These take the layer as given, though r²SCAN+rVV10 doesn't show it to stay at 250 or 350 °C.", "cell": "1.57 nm², with 164 atoms in the slab and its layer, 2×2 k-points and a cutoff of 540 eV", "whole_molecule": {"held_by": "no bond or hydrogen bond, going by distances", "shortest_distances_Å": {"its H to an inhibitor's H": 2.07}, "height_of_its_Ru_above_the_undisturbed_layer's_highest_heavy_atom_Å": 2.7, "bader_charge_of_the_bound_molecule_e": 0.0, "binding_energy_eV": {"r²SCAN+rVV10": -0.66, "rev-vdW-DF2": -0.55, "optB88-vdW": -0.79, "spread": "0.24 eV (36%)"}, "vibrations": "estimated", "desorption": {"log10_prefactor_per_second_at_250_C": 17.6, "log10_rate_constant_per_second": {"r²SCAN+rVV10": [11.0, "at once"], "rev-vdW-DF2": ["at once", "at once"], "optB88-vdW": [9.5, 11.0, 12.1]}}}, "fastest_reaction_by_r²SCAN+rVV10_at_250_C": {"equation": "[CH₃O₃S]* + Ru(tmm)(CO)₃ → [CH₃O₃S]Ru(tmm)(CO)₂* + CO, where the inhibitor's group is in square brackets", "sort": "an attack at a lone pair of the inhibitor's O", "lengths_at_its_top_Å": {"Ru–C, parting": 2.84, "Ru–O, forming": 2.73}, "barrier_eV": {"r²SCAN+rVV10": 1.56, "rev-vdW-DF2": 1.5, "optB88-vdW": 1.38, "spread": "0.18 eV (12%)"}, "reaction_energy_with_the_by_product_in_the_gas_eV": {"r²SCAN+rVV10": 0.74, "rev-vdW-DF2": 0.77, "optB88-vdW": 0.51, "spread": "0.26 eV (35%)"}, "desorption_barrier_of_the_by_product_eV": {"r²SCAN+rVV10": 0.4, "rev-vdW-DF2": 0.36, "optB88-vdW": 0.45, "spread": "0.09 eV (23%)"}, "vibrations": "estimated", "log10_prefactor_per_second_at_250_C": 13.3}, "log10_rate_of_the_fastest_reaction_per_site_per_second": {"r²SCAN+rVV10": [-10.6, -8.7, -7.3], "rev-vdW-DF2": [-11.3, -9.2, -7.7], "optB88-vdW": [-6.9, -5.7, -4.8], "spread": [4.4, 3.5, 2.9]}, "other_reactions": [{"equation": "Ru(tmm)(CO)₃ → C₇H₅O₃Ru* + H*, by C–H scission", "doubts": ["Some of these results are doubtful; see the notes after them."], "notes_on_the_results": {"doubts": ["The search moved inhibitors by up to 2.9 Å across the face, and the energies include that. No barrier to those moves was calculated, so the layer may block more than this shows."]}}]}, "SiOCH": "The cell holds one molecule, so this is the clean surface."}, "comparison": {"about": "These are calculated steps on ideal slabs, and no forecast of whether or where a film grows, even where the methods agree. A rule that we built on such steps called 22 of 50 published cases of selective deposition rightly (44%), where always saying “no selectivity” gets 25. What follows comes from the same states as the rates above. The precursor's uptake is how often an empty site gains it for at least a second. Where the bound molecule stays that long, every collision is assumed to count, less any that a calculated saddle before that state turns back. Otherwise it's the collisions times the chance of its likeliest reaction that leaves its central atom there. It has a range where a product can fall back or carry that atom off, or where the whole molecule, if it ignored its neighbours, would fill most sites but leaves within a second, as the further step that uses that state up takes a second or no time. Where r²SCAN+rVV10 has a by-product leave within that second, its calculated exit is the further step, and gives no range. By our own criterion the inhibitor stays where a lone molecule takes the layer's form within 100 s at 100 Pa, and then can't return to the gas within a second. A form that loses an H to a metal, or an acidic one to a bare metallic nitride's N or a metal's adsorbed O (whose hop to the metal is assumed), stays instead unless it's over 0.2 eV uphill in free energy, with that H adsorbed or gone as H₂ at 0.1 Pa, and always where we lack the H's energy. The layer is then taken to be complete, unless heat removes one of its molecules, or takes one over the top of a scission on a metal (other than a β hydrogen's), within a second, which may only thin it, and the precursor then has no rate. Nor has it where a form that wouldn't last crosses such a top, or loses one of two fragments other than H, sooner than it returns to the gas. Otherwise, where no form stays the surface is taken to be clean, though a few molecules may still break there, and where only another form does, whose layer wasn't calculated, the precursor has no rate. A layer is full by our own cut-off on what a further molecule gains, and a missing molecule's site is as it was before the inhibitor came. Further bonds, cross-links and reactions of a molecule's leftover ligands are left out, and only a few sorts of loss were searched. A form that has given off a by-product is assumed not to return, though on a hydroxylated oxide it might, by taking a neighbouring OH's proton.", "the_inhibitor's_fate": {"Ru(0001)": {"note": "These leave out a possible way of decomposing, which wasn't searched.", "r²SCAN+rVV10": ["stays", "thins or decomposes", "thins or decomposes"], "rev-vdW-DF2": ["thins or decomposes", "thins or decomposes", "thins or decomposes"], "optB88-vdW": ["thins or decomposes", "thins or decomposes", "thins or decomposes"]}, "SiOCH": {"note": "These leave out its decomposition, which has no calculated rate.", "r²SCAN+rVV10": ["stays", "stays", "stays"], "rev-vdW-DF2": ["stays", "stays", "stays"], "optB88-vdW": ["stays", "stays", "stays"], "HSE06-D3(BJ)": ["stays", "stays", "stays"], "ωB97M-V": ["stays", "stays", "stays"]}}, "log10_of_the_precursor's_uptake_on_Ru(0001)_over_that_on_SiOCH": {"without the inhibitor": {"r²SCAN+rVV10": [11.0, 10.3, "8.9 to 11.4"], "rev-vdW-DF2": [11.2, "9.9 to 11.8", "9.0 to 12.7"], "optB88-vdW": [8.2, "7.5 to 8.8", "7.0 to 10.2"], "spread": [3.0, 3.0, 2.5]}}, "at_250_C": {"without the inhibitor": "By r²SCAN+rVV10, on Ru(0001) the precursor binds by 4.2 eV and stays, and is assumed to be taken up at every collision, which is an upper limit, as any barrier on its way in is left out. On Ru(0001) its bound state already has a bond far longer than in the gas, and so is partly reacted. On SiOCH the precursor is taken up by reacting (O–H* + Ru(tmm)(CO)₃ → O–Ru(CO)₃(tmm·H)*), at about 10^-6 s⁻¹. On SiOCH that reaction may have an easier way than the one that is given, so the rate may be too low. Its calculated uptake is at least tenfold faster on Ru(0001) by all 3 methods."}}, "run_times": {"about": "Measured hours of all the calculations that this pair draws on, most of which other records share. A card is a GPU.", "programs": ["dft", "dft", "PET-MAD-S 1.6.0", "dft-python", "simple-dftd3 1.7"], "r²SCAN+rVV10": {"core_hours": 2008.95}, "rev-vdW-DF2": {"core_hours": 294.96}, "optB88-vdW": {"core_hours": 391.43}, "HSE06-D3(BJ)": {"core_hours": 10.71, "card_hours": 0.13}, "ωB97M-V": {"core_hours": 47.47, "card_hours": 0.26}, "searches, and other runs": {"core_hours": 1055.43, "card_hours": 0.29}}}